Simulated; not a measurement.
{"capacitor": "A film of wurtzite GaN (0001), 8 cation planes thick, at the polar bulk's lattice, between Hf(0001) electrodes", "model": "It's a periodic stack at 0 K, which starts as one domain with abrupt, coherent interfaces, though the search may move their outermost anions. One slab of the electrode joins the film's top to the next image's bottom, which shorts the capacitor. The cell's area is 8.8 Å², each plane has 1 of the film's cations, and the electrodes are strained onto it. Unless a change is named, the film starts stoichiometric, in whole bilayers. Polarisation is counted from the flat, layered form's, so it points to the metal-polar face.", "method": "Plane-wave PAW DFT in VASP 6.6.1 at 520 eV, with 16 irreducible k-points, Gaussian smearing of 0.15 eV and no spin. For each face the learned potential PET-MAD proposed structures, from a basin-hopping search of the registry and the outermost atoms' places, at one orientation of the electrode. The whole stack's atoms and its third cell vector were then relaxed in r²SCAN+rVV10, with PET-MAD proposing the steps. Every other method is a single point on that structure. A barrier is the distance from the Fermi level to the film's band edge, extrapolated to its outermost cations along the straight line of the electrostatic potential at its middle's atoms, whose slope is the field. In a polar (001) fluorite that line is fitted with a tail from each face, which falls to 31% a plane, so its field is the one that the middle would have without the faces' distortions. r²SCAN+rVV10's edges are those of a crystal that repeats the film's middle, on a Γ-centred mesh and without spin–orbit coupling. Each other method's edges are those, moved by its difference from r²SCAN+rVV10 in the bulk. r²SCAN+rVV10, PBEsol, LDA and RPBE, whose gaps are too small, are each self-consistent in the whole stack. The values with HSE06's edges keep r²SCAN+rVV10's potential and Fermi level in the stack. The polarisation is the Berry phase of the crystal that repeats the middle, and the displacement field adds the electrons' response to the film's field, by PBEsol's optical permittivity. A layer's offset is null where it lacks a fifth or more of the bulk's anions. A contact is a pair within 1.2 times the sum of its covalent radii, and isn't a bond where anions lie between two metals.", "known_errors": "These ideal interfaces miss our marks against measured ones, which are rough, oxidised and full of defects. Our 52 barriers with HSE06's edges are a mean of 0.6 eV (28%) off, counting three that we couldn't calculate as wholly wrong, and their changes between electrodes 0.47 eV (94%), with 71% of signs right. In GaN the Fermi level always came out too near the valence band, by up to 1.2 eV. In our own tests, HSE06 in the whole stack differed from its edges alone by a mean of 0.15 eV, and by up to 0.7 (25%). An electrode twice as thick moved two stacks' barriers by up to 0.07 eV (3%), and Quantum ESPRESSO matched VASP's PBEsol barriers to a mean of 0.01 eV (under 1%). The barriers' changes on switching also miss our mark. Eight are a mean of 0.7 eV (130%) from measured ones, which is worse than guessing no change. SrRuO₃'s screening length on BaTiO₃ is 2.1 and 3.4 times two measured ones. An electrode twice as thick moved two stacks' changes by 0.05 eV (14 and 10%). Faces of nearly the same energy can have very different barriers, and the search can miss a lower one. Between HfO₂, Hf₀.₅Zr₀.₅O₂ and ZrO₂ on one electrode, beyond the usual shift between those films, 30% of the barriers differed by over 0.25 eV (14% of their mean), and the worst by 2.5 eV, which can reverse the change on switching. So such a difference may come from the face that was found, and not from the film or electrode.", "numerical_checks": "The relaxation took 5 DFT points, and left a largest force of 0.029 eV/Å. A single point with spin ended with no moment over 0.05 µB. A finer k-mesh moves PBEsol's barriers by up to 0.039 eV (2.0% of its gap), and the voltage across the film from 1.144 to 1.125 V (by 2%).", "doubts": ["Some of these results are doubtful; see the notes after them."], "the_film's_bulk": {"lattice": "stress-free", "atoms_in_its_cell": 4, "that_cell's_r²SCAN+rVV10_edges_A": [3.181, 3.181, 5.181], "angles_deg": [90.0, 90.0, 120.0], "gaps_eV": {"r²SCAN+rVV10": 2.32, "PBEsol": 1.91, "LDA": 1.96, "RPBE": 2.01, "TASK": 3.0, "HSE06": 3.25}, "the_polar_phase's_r²SCAN+rVV10_polarisation_across_the_film_uC_per_cm2": 133.9, "its_PBEsol_optical_permittivity": 5.9}, "the_electrodes": {"crystal": "hcp Hf", "face": "Hf(0001)", "r²SCAN+rVV10_bulk_a_b_c_A": [3.184, 3.184, 5.018], "principal_strains_to_fit_the_film_percent": [-0.1, -0.1], "atomic_planes": 4, "atoms_in_its_first_plane": {"Hf": 1}}, "on_switching": {"about": "The downward state is the upward one inverted. Each polarity has its own lowest interfaces, so these include any change in their bonding or registry, which a real electrode may not follow. The effective screening length is ε₀ times the barrier's change over the displacement field's, and is negative where that bonding outweighs the imperfect screening.", "either_electrode": {"electron_barrier_with_the_polarisation_pointing_away_less_towards_it_eV": {"r²SCAN+rVV10": -1.27, "PBEsol": -1.14, "LDA": -1.13, "RPBE": -1.16, "the_methods_agree_in_sign": "yes", "PBEsol_on_a_finer_k-mesh": -1.12}, "r²SCAN+rVV10_effective_screening_length_A": -0.04}}, "polarised_upwards": {"outcome": "It stays polar, with 102% of the bulk's polarisation across its middle.", "between_the_outermost_cation_planes_A": 18.04, "barriers_at_the_bottom_and_top_eV": {"HSE06's edges on r²SCAN+rVV10's line-up": {"for_electrons": [0.85, 2.12], "for_holes": [2.38, 1.11]}, "r²SCAN+rVV10": {"for_electrons": [0.48, 1.74], "for_holes": [1.82, 0.55]}, "PBEsol": {"for_electrons": [0.27, 1.41], "for_holes": [1.62, 0.47]}, "LDA": {"for_electrons": [0.33, 1.46], "for_holes": [1.61, 0.48]}, "RPBE": {"for_electrons": [0.32, 1.49], "for_holes": [1.67, 0.5]}, "PBEsol_on_a_finer_k-mesh": {"for_electrons": [0.31, 1.43], "for_holes": [1.58, 0.46]}}, "upward_field_in_the_film_MV_per_cm": {"r²SCAN+rVV10": 7.0, "PBEsol": 6.3, "LDA": 6.3, "RPBE": 6.5}, "r²SCAN+rVV10_in_the_middle": {"upward_polarisation_of_its_structure_at_no_field_uC_per_cm2": 136.8, "upward_displacement_field_uC_per_cm2": 140.4, "strain_across_the_film_percent": 0.0}, "r²SCAN+rVV10_cation_planes_from_the_bottom": {"height_A": [0.0, 2.58, 5.17, 7.76, 10.36, 12.95, 15.57, 18.04], "cations'_offset_above_their_layer's_anions_A": [3.39, 0.64, 0.65, 0.65, 0.65, 0.65, 0.68, -3.48], "that_offset_in_the_bulk_A": [0.64, 0.64, 0.64, 0.64, 0.64, 0.64, 0.64, 0.64], "states_at_the_Fermi_level_per_eV_and_cation": [0.14, 0.011, 0.0014, 0.00041, 0.0019, 0.015, 0.059, 0.18], "cations'_mean_Bader_charge_e": [-0.14, 1.62, 1.62, 1.62, 1.62, 1.62, 1.26, -0.62]}, "r²SCAN+rVV10_interfaces": {"bottom": {"outermost_cations_to_the_electrode's_first_plane_A": 2.13, "that_plane's_buckling_A": 0.0, "outermost_non-metals'_heights_beyond_those_cations_A": {"N": [3.39]}, "contacts_from_the_film_to_the_electrode": [{"pair": "N–Hf", "per_nm2": 68.5, "shortest_and_mean_A": [2.22, 2.24]}, {"pair": "Ga–Hf", "per_nm2": 34.2, "shortest_and_mean_A": [2.8, 2.81]}], "this_face_has_reacted": "The electrode took 1 of the film's N in each cell, against 1 of its cations in a plane.", "Bader_charge_of_the_electrode's_nearer_half_e_per_nm2": 27.6, "outermost_non-metals'_mean_Bader_charges_e": {"N": -1.91}, "search": "Of 192 structures relaxed on PET-MAD, no other was distinct and low enough to try in DFT."}, "top": {"outermost_cations_to_the_electrode's_first_plane_A": 2.23, "that_plane's_buckling_A": 0.0, "outermost_non-metals'_heights_beyond_those_cations_A": {"N": [3.48]}, "contacts_from_the_film_to_the_electrode": [{"pair": "N–Hf", "per_nm2": 68.5, "shortest_and_mean_A": [2.21, 2.23]}, {"pair": "Ga–Hf", "per_nm2": 34.2, "shortest_and_mean_A": [2.88, 2.89]}], "the_film_is_reconstructed_here": "Its outermost cations lie up to 1.8 Å from the bulk's sites.", "this_face_has_reacted": "The electrode took 1 of the film's N in each cell, against 1 of its cations in a plane.", "Bader_charge_of_the_electrode's_nearer_half_e_per_nm2": 28.11, "outermost_non-metals'_mean_Bader_charges_e": {"N": -1.92}, "search": "Of 192 structures relaxed on PET-MAD, no other was distinct and low enough to try in DFT."}}, "r²SCAN+rVV10_structure": {"formula": "Ga8N8Hf4", "cell_A": [[3.181, 0.0, 0.0], [-1.591, 2.755, 0.0], [1.683, -0.989, 30.088]], "atoms_x_y_z_A": "Hf 0.02 0.00 -4.69; N 0.00 1.84 -3.39; Hf 1.59 0.92 -2.13; Ga -1.57 2.74 0.00; N -1.58 2.73 1.93; Ga 1.60 0.90 2.58; N 1.61 0.90 4.52; Ga -1.57 2.74 5.17; N -1.57 2.73 7.11; Ga 1.62 0.90 7.76; N 1.61 0.90 9.70; Ga -1.57 2.74 10.36; N -1.57 2.74 12.29; Ga 1.61 0.90 12.95; N 1.62 0.90 14.88; Ga -1.57 2.74 15.57; Ga -1.51 2.70 18.04; Hf 0.11 1.78 20.27; N 1.69 0.85 21.51; Hf -1.50 2.69 22.82"}}, "notes_on_the_results": {"doubts": ["In this stack, the bottom face reacted in the search and isn't abrupt, as the electrode took 1 of the film's N in each cell, against 1 of its cations in a plane.", "In this stack, the top face reacted in the search and isn't abrupt, as the electrode took 1 of the film's N in each cell, against 1 of its cations in a plane.", "In this stack, in PBEsol a band edge at a face is within 0.3 eV of the Fermi level or past it, which may pin that method there."]}, "run_times": ["r²SCAN+rVV10 relaxation of the film's bulk crystal in VASP (4 atoms): 376 s on 32 vCPUs (AMD EPYC).", "r²SCAN+rVV10, PBEsol, LDA, RPBE, TASK band edges of the film's bulk crystal in VASP (4 atoms): 32 s on 32 vCPUs (AMD EPYC).", "HSE06 band edges of the film's bulk crystal in VASP (4 atoms): 191 s on 32 vCPUs (AMD EPYC).", "r²SCAN+rVV10 Berry phases and PBEsol optical permittivity of the film's bulk crystal in VASP (4 atoms): 230 s on 32 vCPUs (AMD EPYC).", "r²SCAN+rVV10 relaxation of an electrode's bulk crystal in VASP (2 atoms): 401 s on 16 vCPUs (AMD EPYC).", "search for an interface's structure with the learned potential PET-MAD, 2 runs (12 atoms): 54 to 69 s each on 32 vCPUs (AMD EPYC).", "first relaxation of a capacitor with the learned potential PET-MAD (20 atoms): 9 s on 8 vCPUs (AMD EPYC).", "r²SCAN+rVV10 relaxation of a capacitor in VASP, with steps from PET-MAD (20 atoms): 620 s on 32 vCPUs (AMD EPYC).", "r²SCAN+rVV10 single point of a capacitor in VASP, with Bader charges by critic2 (20 atoms): 188 s on 32 vCPUs (AMD EPYC).", "PBEsol, LDA, RPBE single points of a capacitor in VASP (20 atoms): 116 s on 32 vCPUs (AMD EPYC).", "PBEsol single point of a capacitor in VASP (20 atoms): 93 s on 32 vCPUs (AMD EPYC).", "r²SCAN+rVV10 single point of a capacitor with spin in VASP (20 atoms): 256 s on 32 vCPUs (AMD EPYC).", "single points of a capacitor in VASP, with no result: 217 s on 32 vCPUs (AMD EPYC).", "r²SCAN+rVV10 band edges and Berry phase of a crystal that repeats the film's middle in VASP (4 atoms): 56 s on 32 vCPUs (AMD EPYC)."]}